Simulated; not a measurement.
{"formula": "YSeF", "space_group": "P2_1/m", "property": "spin–orbit splittings at the band edges", "method": {"name": "r²SCAN with spin–orbit coupling", "program": "dft", "known_error": "In our tests on 11 semiconductors with no atom heavier than tellurium, r²SCAN's split-off energies were typically 5% under the measured ones (in Carrier and Wei, arXiv:cond-mat/0403409), while its gaps are usually too narrow, and its spin splittings have had only one test against measurement (Sakano et al., arXiv:1205.3005)."}, "notes": ["The bands, and so the gap, were made self-consistent with spin–orbit coupling, with no atom moved.", "The crystal has an inversion, which with time reversal keeps every level twofold, so no band's spins are split.", "The remaining notes are on the crystal's structure and ground state.", "The gap in r²SCAN is typically 20 to 30% too narrow, by our tests."], "values": {"r²SCAN_gap_without_the_coupling_eV": 2.57, "r²SCAN_gap_with_the_coupling_eV": 2.51, "valence_top_at": "Γ", "conduction_bottom_at": "Γ", "valence_spin_splitting_meV": 0, "valence_spin_splitting_coefficient_α_eV_Å": 0, "conduction_spin_splitting_meV": 0, "conduction_spin_splitting_coefficient_α_eV_Å": 0}, "structure": {"cell": {"a": 9.982, "b": 4.086, "c": 13.033, "beta": 104.73}, "sites": [["Y", "2e", 0.0389, 0.25, 0.3799], ["Y", "2e", 0.377, 0.25, 0.8864], ["Y", "2e", 0.5443, 0.25, 0.3726], ["Y", "2e", 0.8831, 0.25, 0.8609], ["Se", "2e", 0.1602, 0.25, 0.9885], ["Se", "2e", 0.3289, 0.25, 0.4819], ["Se", "2e", 0.5868, 0.25, 0.7708], ["Se", "2e", 0.7579, 0.25, 0.2642], ["F", "2e", 0.0859, 0.25, 0.2062], ["F", "2e", 0.5503, 0.25, 0.0444], ["F", "2e", 0.9128, 0.25, 0.6935], ["F", "2e", 1.0189, 0.25, 0.5501]], "relaxed_in": "r²SCAN", "starting_structure": "a calculated one from the Materials Project"}, "ground_state": {"method": "r²SCAN", "program": "dft", "energy_above_hull_meV_per_atom": 12, "magnetic_order": "none"}, "notes_on_the_results": {"notes": ["Without the coupling, neither edge is a threefold level that lies clear of the other bands, so no split-off energy is given."]}, "run_times": {"this_property": ["r²SCAN+SOC single point with band energies (24 atoms, 18 k-points, with a search for the band edges over many further k-points): 36 s on 16 vCPUs (AMD EPYC)."]}}